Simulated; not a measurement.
{"formula": "MoS2", "space_group": "P6_3/mmc", "property": "point defect", "of": {"defect": "Pb on Mo's site"}, "method": {"name": "DD-RSH-CAM supercell at one k-point, with the atoms relaxed from where r²SCAN+rVV10 left them after a search in PBEsol, and corrected for its size", "program": "VASP 6.6.1, with our DFT code for the band gap and the permittivities, and pydefect 0.10.1 for the correction", "known_error": "This sort of defect wasn't checked systematically, but donors' levels deeper than 0.1 eV were 0.4 eV from measured ones on average, and anion vacancies' 0.2 eV; those tests had no relaxation in the hybrid. This method failed a later check on impurities of many sorts, though it would have passed without the cases in Ge. It missed 6 of 24 measured levels, and we allowed at most a fifth. With each missed one put at a band edge, it was off by 19% of the gap on average, and a guess of mid-gap by 28%. That leaves out 82 more, which it hadn't settled or hadn't been run for. Of the 17 in hosts other than Ge it missed 3, and was off by 14%, against that guess's 25%."}, "notes": ["Charges from +2 to −2 were calculated, in a supercell of 54 atoms whose images lie 9.5 Å apart. There, at one mean-value k-point, away from Γ, VASP relaxed 19 defect structures with PBEsol, and then, with r²SCAN+rVV10, the best at each charge that the defect held. A relaxation stops, often at its first step in the second functional, once it is predicted to gain under 4 meV more in the first or 8 meV in the second, and that gain is counted. One that runs out of steps may have up to 50 meV left. The size correction (after Kumagai and Oba) uses a static permittivity of 5.8 to 14.8 by axis.", "An electron that might trap itself beside it wasn't sought."], "caution": "Some of these results are doubtful; see the notes after them.", "structure": {"cell": {"a": 3.173, "c": 12.435}, "sites": [["Mo", "2c", "1/3", "2/3", 0.25], ["S", "4f", "1/3", "2/3", 0.6249]], "relaxed_in": "r²SCAN+rVV10", "starting_structure": "a measured one from the Crystallography Open Database"}, "values": {"stable_charges": null, "transition_levels": null}, "ground_state": {"method": "r²SCAN+rVV10", "program": "our DFT code", "energy_above_hull_meV_per_atom": 0, "magnetic_order": "none"}, "notes_on_the_results": {"notes": ["VASP then relaxed the perfect cell and five of the defect's structures in DD-RSH-CAM, on the same lattice but without dispersion forces. The perfect cell's atoms moved by up to 0.02 Å, which gained 0.23 eV, and the defect's structures were given the same moves beforehand. The valence-band top is the perfect cell's highest level, moved by r²SCAN's step from its k-point to the true top. The gap of 1.47 eV is DD-RSH-CAM's by our DFT code on r²SCAN's structure, less the 0.01 eV by which relaxing narrowed it at the cell's k-point. DD-RSH-CAM's share of exact exchange falls from 100% at short range to 8% at long range, which is the inverse of the crystal's electronic permittivity, and is half way between at 0.3 Å. Where a band edge is made of d levels whose shell isn't full, DD-RSH-CAM's gap can be far too wide: by 1 to 3 eV in the monoxides from MnO to NiO (Liu et al., 2020, J. Phys.: Condens. Matter 32, 015502). In our tests it is 0.7 eV too wide in TiO₂, whose shell is empty, and in LiCoO₂, whose cobalt has no moment, it is 6.5 eV where HSE06 gives 4.2.", "With r²SCAN+rVV10, VASP also ran the states that are stable or nearly so in a larger supercell, of 114 atoms whose images lie 13.8 Å apart, but at a charge of +2, a carrier that was held in the first cell didn't stay localised there. So they all keep the first cell's energies, of which that state's is less sure than usual.", "Its levels in DD-RSH-CAM aren't settled, since not every run finished soundly.", "Counting from the valence-band top, the study from r²SCAN+rVV10's energies, in HSE06's gap of 1.5 eV, has (0/−1) at 0.59 eV; (−1/−2) at 1.17 eV. That puts (0/−1) 0.89 eV and (−1/−2) 0.31 eV below HSE06's conduction-band bottom.", "These further numbers aren't settled. By DD-RSH-CAM's own states, at +1, 0, −1 and −2, (0/−1) lies 0.57 eV above the valence-band top, and (−1/−2) lies 0.23 eV below the conduction-band bottom.", "This defect has settled charges or levels only in r²SCAN+rVV10, so no other functional confirms them.", "Across a series of dopants on Mo's site in this crystal, r²SCAN+rVV10, HSE06 and DD-RSH-CAM agree on the trend of the levels that all three give as values. Among 20 dopants, 224 pairs of those levels have the same charges and lie at least 5% of the gap apart in some functional, and all three put 224 of these pairs in the same order. That leaves out any level that one of them doesn't settle, on which they may agree less. On whether a dopant can turn positive, negative, both or neither anywhere in the gap, they agree for 19 of the 20 whose stable charges all three give.", "The remaining notes are on the crystal's structure and ground state.", "At its size, the gap in r²SCAN+rVV10 is typically 20 to 40% too narrow, by our tests, and can be under half the real one."]}, "run_times": {"this_property": ["Our DFT code, r²SCAN DFPT permittivity and Born charges with their ground state (6 atoms, 243 k-points, further k-points of its own for the field's response): 32 s on 4 vCPUs (Intel Xeon).", "Our DFT code, RPA@r²SCAN dielectric matrix at one q-point with its ground state (6 atoms, 9 k-points, 973 empty bands, 150 eV screening cutoff): 5 s on 16 vCPUs (AMD EPYC).", "Our DFT code, DD-RSH-CAM single point (6 atoms, 243 k-points): 16 s on 16 vCPUs (AMD EPYC).", "Our DFT code, DD-RSH-CAM's screened stand-in single point with band energies (6 atoms, 243 k-points, bands at 4 k-points): 43 s on 16 vCPUs (AMD EPYC).", "Our DFT code, r²SCAN single point, 2 runs (6 atoms): 4 s (98 k-points) and 9 s (432 k-points) on 4 vCPUs (Intel Xeon).", "Our DFT code, r²SCAN single point with band energies, 4 runs (6 atoms): from 7 s (98 k-points, bands at 8 k-points) to 11 s (98 k-points, bands at 79 k-points) on 4 vCPUs (Intel Xeon), summing to 34 s.", "Our DFT code, HSE06 single point with band energies (6 atoms, 243 k-points, bands at 4 k-points): 47 s on 16 vCPUs (Intel Xeon).", "Our DFT code, r²SCAN DFPT Γ-point phonons, permittivity and Born charges with their ground state (6 atoms, 243 k-points, further k-points of its own for the field's response): 12 s on 16 vCPUs (Intel Xeon).", "pydefect, finite-size charge corrections, 26 runs: 2 to 3 s each on 4 vCPUs (AMD EPYC), summing to 70 s.", "Its runs, timed or not, include those on the perfect crystal, and the semilocal search for the defect's structures."]}}